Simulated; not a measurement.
{"formula": "HfTi2Rh", "space_group": "P4/mmm", "property": "optical response and colour of a metal", "method": {"name": "r²SCAN", "program": "dft", "known_error": "In our tests on 21 metals, its reflectance near 633 nm missed the measured one by 4 percentage points in the median, but by 19 to 28 in copper, TiN and AuAl₂, and in an earlier test by 38 in VN."}, "notes": ["The spectrum is that of independent particles, without local fields or spin–orbit coupling. The free electrons' damping isn't calculated, but taken as 0.1 eV. The transitions between bands are smeared by 0.1 eV, and their lifetimes, which would smooth peaks and dips, are left out.", "A reflectance is a flat surface's at normal incidence, and the colour is that of its mirror reflection in daylight. They and ε are means over polarisations. The film is free-standing and has that mean ε, and the sunlight is AM1.5G. The sphere is far smaller than the wavelength, and a value for a range is a mean over photon energy.", "The lowest plasmon is taken as the first energy at which ε₁ rises through zero with an ε₂ under 2, or under 5 if that zero is sharp. The strongest peak of energy loss can lie far higher. Over 8 eV ε₁ often grazes zero, so the plasmon can be many eV wide, and another zero could have counted. Its energy hasn't been tested against measurement."], "values": {"unscreened_plasma_energy_of_free_electrons_eV": 3.83, "least_unscreened_plasma_energy_over_polarisations_eV": 3.41, "polarisation_of_plasmon_and_onset": "across c", "lowest_plasmon_eV": 9.73, "interband_onset_eV": null, "reflectance_percent": {"450 nm": 49, "550 nm": 58, "633 nm": 60, "650 nm": 60}, "permittivity_at_633_nm": {"ε1": -4.7, "ε2": 23}, "interband_ε2": {"0.5 eV": 79, "0.75 eV": 58, "1 eV": 39, "1.25 eV": 36, "1.5 eV": 32, "2 eV": 22, "3 eV": 17, "5 eV": 9.5}, "plasmonic_quality_−ε1/ε2_at_633_nm": 0.2, "colour_CIELAB": {"L*": 80, "a*": 0, "b*": 8, "C*": 8}, "sunlight_absorbed_by_an_opaque_piece_percent": 39, "daylight_through_a_10_nm_film_percent": 22, "width_of_hyperbolic_range_eV": 0.0, "absorption_of_a_small_sphere_in_water_um2_per_um3": {"400 to 700 nm": 14, "700 to 1350 nm": 4.3}, "mean_interband_ε2_from_800_to_2500_nm": 46}, "structure": {"cell": {"a": 3.108, "c": 7.03}, "sites": [["Hf", "1a", 0, 0, 0], ["Ti", "2h", 0.5, 0.5, 0.281], ["Rh", "1b", 0, 0, 0.5]], "relaxed_in": "r²SCAN", "starting_structure": "a calculated one from the Alexandria database"}, "ground_state": {"method": "r²SCAN", "program": "dft", "energy_above_hull_meV_per_atom": 85, "magnetic_order": "none"}, "notes_on_the_results": {"notes": ["The free electrons' plasma energy is 3.83 eV (4.0 across c and 3.4 along c). The plasmon is given for light polarised across c, where the crystal conducts best. That polarisation's ε₁ first rises through zero at 2.56 eV, but with an ε₂ of 15 that is too damped to count as a plasmon. The lowest zero that is sharp, or has little loss, is the plasmon at 9.73 eV.", "For light polarised across c, the ε₂ of the transitions between bands is already over 1 at 0.3 eV, the lowest energy that is looked at, so no onset is given. A clear window, in which it stays under 1 just above the plasmon, is looked for only where the plasmon lies under 5 eV.", "At 633 nm, by axis, ε is −7.7 + 26i across c and 1.2 + 19i along c. Depending on the polarisation, it reflects 64% across c and 52% along c, a contrast of 12 points.", "The absorption of a small sphere of it in water has no strong, clear peak between 0.5 and 5 eV, but rises to 52 μm² per μm³ by 5 eV. The sphere's plasmon needs ε₁ near −3.5 and a small ε₂.", "From 3.04 eV to 4.03 eV, ε₁ is negative for one polarisation and positive for another, and that is the widest of several such stretches. But to count as hyperbolic it has to be larger in size than ε₂ in both, and no such range is 0.05 eV wide. Within that stretch it comes nearest at 3.81 eV, where ε is −3.8 + 18i across c and 3.8 + 19i along c."]}, "run_times": {"this_property": ["r²SCAN single point with independent-particle optics (4 atoms, 864 k-points, 432-point k-mesh for the optics, 76 bands, k·p interpolation between the k-points): 47 s on 4 vCPUs (Intel Xeon)."]}}